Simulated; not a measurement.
{"formula": "Pd7CuAg4", "space_group": "P-3m1", "property": "optical response and colour of a metal", "method": {"name": "r²SCAN", "program": "dft", "known_error": "In our tests on 21 metals, its reflectance near 633 nm missed the measured one by 4 percentage points in the median, but by 19 to 28 in copper, TiN and AuAl₂, and in an earlier test by 38 in VN."}, "notes": ["The spectrum is that of independent particles, without local fields or spin–orbit coupling. The free electrons' damping isn't calculated, but taken as 0.1 eV. The transitions between bands are smeared by 0.1 eV, and their lifetimes, which would smooth peaks and dips, are left out.", "A reflectance is a flat surface's at normal incidence, and the colour is that of its mirror reflection in daylight. They and ε are means over polarisations. The film is free-standing and has that mean ε, and the sunlight is AM1.5G. The sphere is far smaller than the wavelength, and a value for a range is a mean over photon energy.", "r²SCAN puts the filled d bands of Ag too high, so any transitions from them begin too low, in a true metal by some tenths of an eV.", "The lowest plasmon is taken as the first energy at which ε₁ rises through zero with an ε₂ under 2, or under 5 if that zero is sharp."], "structure": {"cell": {"a": 2.793, "c": 27.27}, "sites": [["Pd", "1a", 0, 0, 0], ["Pd", "2c", 0, 0, 0.254], ["Pd", "2d", "1/3", "2/3", 0.1707], ["Pd", "2d", "1/3", "2/3", 0.4252], ["Cu", "1b", 0, 0, 0.5], ["Ag", "2d", "1/3", "2/3", 0.6608], ["Ag", "2d", "1/3", "2/3", 0.9145]], "relaxed_in": "r²SCAN", "starting_structure": "a calculated one from the Alexandria database"}, "values": {"unscreened_plasma_energy_of_free_electrons_eV": 5.95, "least_unscreened_plasma_energy_over_polarisations_eV": 4.87, "polarisation_of_plasmon_and_onset": "across c", "lowest_plasmon_eV": null, "interband_onset_eV": null, "reflectance_percent": {"450 nm": 57, "550 nm": 59, "633 nm": 64, "650 nm": 64}, "permittivity_at_633_nm": {"ε1": -9.1, "ε2": 16}, "interband_ε2": {"0.5 eV": 52, "0.75 eV": 40, "1 eV": 30, "1.25 eV": 25, "1.5 eV": 21, "2 eV": 15, "3 eV": 9.6, "5 eV": 4.9}, "plasmonic_quality_−ε1/ε2_at_633_nm": 0.57, "colour_CIELAB": {"L*": 82, "a*": 2, "b*": 3, "C*": 4}, "sunlight_absorbed_by_an_opaque_piece_percent": 32, "daylight_through_a_10_nm_film_percent": 29, "width_of_hyperbolic_range_eV": 0.0, "absorption_of_a_small_sphere_in_water_um2_per_um3": {"400 to 700 nm": 20, "700 to 1350 nm": 4.6}, "mean_interband_ε2_from_800_to_2500_nm": 32}, "ground_state": {"method": "r²SCAN", "program": "dft", "energy_above_hull_meV_per_atom": 18, "magnetic_order": "none"}, "notes_on_the_results": {"notes": ["The free electrons' plasma energy is 5.95 eV (6.4 across c and 4.9 along c). The plasmon is given for light polarised across c, where the crystal conducts best. That polarisation's ε₁ first rises through zero at 7.11 eV, but with an ε₂ of 2.4 that is too damped to count as a plasmon. With such a loss a zero counts only if its width is under a fifth of its energy, and this one's width is 5.80 eV. That polarisation has no plasmon up to 24 eV.", "For light polarised across c, the ε₂ of the transitions between bands is already over 1 at 0.3 eV, the lowest energy that is looked at, so no onset is given.", "The absorption of a small sphere of it in water has no strong, clear peak between 0.5 and 5 eV, but rises to 99 μm² per μm³ by 5 eV. The sphere's plasmon needs ε₁ near −3.5 and a small ε₂."]}, "run_times": {"this_property": ["r²SCAN single point with independent-particle optics (12 atoms, 441 k-points, 210 bands, k·p interpolation between the k-points): 6.7 min on 4 vCPUs (Intel Xeon)."]}}